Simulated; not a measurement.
{"material": "amorphous Si₅₄Sr₄₀Al₆ oxide", "family": "silicate glasses and oxynitrides", "design": {"base": "Si", "second": "Sr", "second_percent": 40, "third": "Al", "third_percent": 6, "fourth": null, "fourth_percent": 0, "nitrogen": 0}, "nominal_atomic_percent": {"Al": 2.33, "O": 61.09, "Si": 21.01, "Sr": 15.56}, "method": "One cell of this glass, which learned potentials quenched from the melt and DFT then relaxed. One cell's values scatter about the glass's. Springs kept the hot anions from pairing. So fast a quench leaves more disorder than a real glass has, and the composition may really crystallise or unmix. VASP then calculated the cells in r²SCAN+rVV10 at one k-point, without spin. A cell counts as relaxed if no force is over 0.15 eV/Å. A learned potential proposes how the ions follow a strain or a field, and directions in which it slides are pinned. That can leave one cell's modulus a fifth too high. The moduli are Voigt's averages, an upper bound. Neighbours are counted within 1.32 times the cation's usual distance to its three nearest anions, and their means are over the cations. The mean bond length averages each kind of bond's median. The formation energy is from the elements' crystals and molecules, whose runs had their own cutoff and k-meshes, with no correction. The electrons' responses are plain r²SCAN's. The spectrum is of independent electrons on a finer mesh, with the empty bands raised by HSE06's shift. Tauc's line is fitted where α is 30,000 to 200,000 per cm, and no gap is given where it ends well below the cells' lowest transitions. The index is at 633 nm, from ε∞ in a finite field, with that spectrum's dispersion.", "check_against_measurements": {"summary": "Against measurements on dense films and bulk glasses of oxides and oxynitrides, this method's mean error, and its root-mean-square error in a change, were: density 1% low and 5% (45 cases); Young's modulus 18% low and 21% (29 cases); index 1% high and 3% (34 cases); dielectric constant κ 3% low and 37% (76 cases); Tauc gap 13% low and 23% (31 cases, and 1 with no value). Over amorphous materials of all sorts, they were 1% high and 2% for 50 bond lengths, and 1% high and 13% for 53 coordination numbers. No formation energy or thermal conductivity was compared.", "properties": {"density": {"bar": "met", "least_change_taken_as_resolved": "12%"}, "Young's modulus": {"bar": "missed, with an error in a change of 21% (23% among films), against a bar of 11% and 64% for predicting no change", "least_change_taken_as_resolved": "26%"}, "refractive index": {"bar": "missed, with an error in a change of 4.1% among films, against a bar of 3.5% and 19% for predicting no change", "least_change_taken_as_resolved": "7%"}, "dielectric constant κ": {"bar": "missed, with an error in a change of 37% (45% among films), against a bar of 15% and 90% for predicting no change", "least_change_taken_as_resolved": "57%"}, "Tauc gap": {"bar": "missed, with an error in a change of 23%, against a bar of 9% and 39% for predicting no change", "least_change_taken_as_resolved": "26%"}, "mean bond length": {"bar": "missed, with an error in a change of 2.7% among films, against a bar of 2% and 22% for predicting no change", "least_change_taken_as_resolved": "4%"}, "mean coordination number": {"bar": "missed, with an error in a change of 13% (15% among films), against a bar of 10% and 69% for predicting no change", "least_change_taken_as_resolved": "17%"}}}, "atoms_in_the_cell": {"Al": 2, "O": 60, "Si": 21, "Sr": 15}, "density_g_per_cm3": 3.302, "youngs_modulus_gpa": 49.066, "mean_coordination": 5.0, "mean_bond_length_angstrom": 2.123, "formation_energy_ev_per_atom": -3.164, "static_dielectric_constant": 7.751, "refractive_index": 1.601, "tauc_gap_ev": 6.145, "bulk_modulus_gpa": 42.45, "shear_modulus_gpa": 18.765, "electronic_dielectric_constant": 2.524, "hse06_gap_between_levels_at_gamma_ev": 5.47, "failures": [], "structure_from_the_learned_potential": {"cubic_cell_side_angstrom": 11.408, "positions_angstrom": {"Al": [[8.676, 7.885, 10.22], [8.018, 2.569, 4.07]], "O": [[9.918, 2.705, 9.795], [0.779, 10.333, 10.332], [5.507, 5.104, 10.279], [7.772, 11.007, 1.615], [4.239, 7.916, 3.117], [3.649, 5.215, 5.927], [8.536, 7.688, 6.838], [10.849, 1.143, 7.948], [5.2, 3.925, 1.21], [10.004, 1.691, 0.8], [10.175, 11.141, 5.819], [1.797, 9.693, 4.618], [6.02, 1.055, 9.185], [5.979, 0.783, 6.587], [8.195, 9.065, 0.01], [8.535, 9.659, 3.815], [3.263, 2.621, 5.43], [10.963, 8.296, 1.901], [6.627, 6.645, 3.446], [5.834, 10.488, 11.23], [10.014, 8.173, 9.073], [1.014, 2.005, 9.902], [0.697, 1.924, 2.432], [0.164, 3.705, 8.049], [8.601, 11.32, 9.7], [4.221, 1.848, 2.371], [3.523, 2.885, 10.114], [10.193, 5.84, 7.816], [8.274, 3.681, 5.358], [3.062, 8.97, 6.889], [5.367, 6.615, 1.09], [7.44, 7.274, 9.205], [1.059, 10.616, 7.067], [1.549, 4.424, 4.416], [3.213, 5.486, 0.272], [1.467, 6.029, 8.465], [3.076, 0.323, 10.104], [6.468, 3.11, 3.371], [6.274, 6.271, 7.216], [7.691, 2.176, 10.836], [11.176, 8.007, 6.665], [11.138, 5.592, 1.389], [5.632, 3.381, 7.591], [7.865, 0.798, 4.038], [10.096, 0.108, 2.729], [9.16, 4.176, 0.368], [0.942, 1.45, 5.851], [6.415, 9.044, 7.435], [3.075, 9.126, 10.22], [3.184, 0.095, 5.855], [9.627, 2.731, 3.225], [9.179, 6.667, 11.367], [6.426, 8.779, 1.879], [1.629, 6.736, 2.693], [7.857, 2.076, 8.117], [2.678, 1.767, 7.882], [11.087, 5.163, 10.217], [10.524, 6.571, 3.778], [4.047, 4.218, 3.554], [2.489, 10.487, 1.031]], "Si": [[2.315, 10.115, 6.082], [7.048, 7.603, 7.64], [11.357, 0.357, 6.634], [7.682, 1.148, 9.483], [5.025, 3.2, 2.677], [2.585, 1.779, 9.522], [6.937, 9.849, 0.744], [2.528, 1.513, 6.301], [2.291, 10.416, 10.85], [9.196, 2.67, 11.234], [11.208, 2.363, 8.903], [8.507, 11.081, 3.087], [3.036, 4.153, 4.904], [10.17, 5.436, 0.1], [5.623, 7.446, 2.5], [10.54, 1.685, 2.399], [9.98, 7.491, 7.561], [0.054, 6.874, 2.478], [6.225, 1.907, 7.648], [0.111, 5.251, 8.639], [4.809, 5.27, 0.295]], "Sr": [[6.203, 4.977, 5.235], [2.98, 7.892, 1.019], [10.818, 9.138, 4.536], [8.587, 7.561, 2.397], [1.89, 4.208, 1.88], [5.095, 1.488, 0.073], [7.76, 10.671, 6.135], [2.474, 0.291, 3.057], [1.246, 8.55, 8.628], [2.758, 7.293, 4.865], [7.352, 4.706, 8.855], [10.187, 10.601, 0.068], [10.545, 4.452, 5.11], [4.87, 10.151, 8.815], [3.807, 4.848, 8.507]]}}, "structure_relaxed_by_dft": {"cubic_cell_side_angstrom": 11.364, "positions_angstrom": {"Al": [[8.626, 7.877, 10.169], [8.013, 2.566, 4.05]], "O": [[9.83, 2.679, 9.759], [0.777, 10.285, 10.306], [5.516, 5.157, 10.235], [7.777, 10.997, 1.584], [4.183, 7.926, 3.161], [3.617, 5.133, 5.931], [8.508, 7.722, 6.792], [10.781, 1.081, 7.946], [5.167, 3.95, 1.183], [9.967, 1.669, 0.799], [10.131, 11.043, 5.799], [1.829, 9.681, 4.654], [5.995, 1.0, 9.061], [6.035, 0.902, 6.403], [8.155, 8.995, 0.06], [8.536, 9.601, 3.751], [3.234, 2.536, 5.325], [10.926, 8.257, 1.833], [6.582, 6.668, 3.502], [5.819, 10.458, 11.179], [9.98, 8.142, 9.035], [0.977, 2.018, 9.876], [0.747, 1.925, 2.385], [0.082, 3.658, 7.972], [8.555, 11.222, 9.674], [4.252, 1.839, 2.34], [3.478, 2.906, 10.164], [10.094, 5.815, 7.795], [8.25, 3.665, 5.355], [3.046, 8.867, 6.934], [5.355, 6.636, 1.132], [7.361, 7.362, 9.146], [1.041, 10.521, 7.109], [1.538, 4.389, 4.37], [3.204, 5.551, 0.246], [1.432, 5.957, 8.389], [3.05, 0.331, 9.986], [6.494, 3.124, 3.31], [6.276, 6.243, 7.171], [7.616, 2.107, 10.81], [11.169, 7.931, 6.621], [11.086, 5.556, 1.361], [5.633, 3.397, 7.596], [7.871, 0.8, 4.0], [10.116, 0.101, 2.721], [9.085, 4.134, 0.382], [0.945, 1.38, 5.855], [6.321, 9.022, 7.291], [3.077, 9.093, 10.214], [3.221, 0.064, 6.034], [9.632, 2.724, 3.219], [9.116, 6.607, 11.263], [6.37, 8.81, 1.931], [1.61, 6.7, 2.703], [7.858, 2.072, 8.1], [2.658, 1.941, 7.861], [11.035, 5.087, 10.168], [10.451, 6.547, 3.739], [4.055, 4.203, 3.539], [2.518, 10.538, 1.024]], "Si": [[2.324, 10.045, 6.145], [7.002, 7.611, 7.56], [11.304, 0.297, 6.638], [7.644, 1.099, 9.431], [5.038, 3.204, 2.641], [2.554, 1.822, 9.499], [6.912, 9.827, 0.763], [2.526, 1.506, 6.314], [2.294, 10.407, 10.804], [9.118, 2.625, 11.201], [11.117, 2.33, 8.868], [8.52, 11.041, 3.054], [3.022, 4.096, 4.867], [10.105, 5.381, 0.084], [5.577, 7.468, 2.552], [10.544, 1.684, 2.383], [9.945, 7.473, 7.516], [0.04, 6.836, 2.448], [6.244, 1.925, 7.566], [0.066, 5.195, 8.581], [4.802, 5.315, 0.292]], "Sr": [[6.17, 4.93, 5.225], [2.94, 7.91, 1.065], [10.807, 9.084, 4.502], [8.522, 7.49, 2.355], [1.909, 4.199, 1.819], [5.066, 1.472, 0.046], [7.696, 10.606, 6.036], [2.523, 0.315, 3.092], [1.249, 8.46, 8.655], [2.717, 7.228, 4.903], [7.356, 4.718, 8.817], [10.168, 10.52, 0.108], [10.51, 4.437, 5.107], [4.855, 10.052, 8.812], [3.792, 4.836, 8.491]]}}, "run_times": ["melt and quench on the learned potential PET-MAD-S 1.6 (with VASP's single points, to correct its pressure), 6 runs (98 to 100 atoms): 5,431 to 6,584 s each on 4 vCPUs (AMD EPYC).", "r²SCAN+rVV10 relaxation in VASP, 6 runs (98 to 100 atoms): 281 to 1,032 s each on 16 vCPUs (AMD EPYC, Intel Xeon).", "r²SCAN response to a field in VASP, 4 runs (98 to 100 atoms): 1,357 to 2,162 s each on 16 vCPUs (AMD EPYC).", "r²SCAN+rVV10 force constants in VASP, 4 runs (98 to 100 atoms): 523 to 1,021 s each on 16 vCPUs (AMD EPYC, Intel Xeon).", "r²SCAN+rVV10 elastic constants in VASP, 6 runs (98 to 100 atoms): 513 to 1,558 s each on 16 vCPUs (AMD EPYC).", "HSE06 levels in VASP, 4 runs (98 to 100 atoms): 141 to 300 s each on 16 vCPUs (AMD EPYC, Intel Xeon).", "r²SCAN optical spectrum in VASP, 4 runs (98 to 100 atoms): 739 to 950 s each on 16 vCPUs (AMD EPYC)."]}